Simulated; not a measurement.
{"formula": "K3ErSi3O8(OH)2", "space_group": "Pnma", "property": "point defect", "of": {"defect": "K vacancy", "site": ["K", "8d", 0.1379, 0.0151, 0.4135]}, "method": {"name": "r²SCAN supercell at one k-point, searched from several starting structures in PBEsol, corrected for its size, and set against HSE06's band edges", "program": "VASP 6.6.1, with our DFT code for the band edges and the permittivity, and pydefect 0.10.1 for the correction", "known_error": "This sort of defect wasn't checked systematically, but donors' levels deeper than 0.1 eV were 0.4 eV from measured ones on average, and anion vacancies' 0.6 eV, and localised holes were up to 0.8 eV too deep; formation energies were 0.5 eV off for Schottky and Frenkel pairs, nearly all in halides, and a like calculation of neutral oxygen vacancies was 0.8 eV off."}, "notes": ["Aligned by the mean electrostatic potential, HSE06's valence-band top lies 0.81 eV below r²SCAN's, and its conduction-band bottom 0.24 eV above r²SCAN's, whose gap is 5.49 eV with the supercell's settings. The 4f electrons of Er are held in the core, so any band edge, level or trapping that they would bring is left out. Unless it is said below, a deep level stays put while those edges move, so its depth changes by that edge's shift.", "The remaining notes are on the crystal's structure and ground state.", "Er is calculated as trivalent, with its 4f electrons held in the core, so their moment and levels are left out. Its PAW file is pslibrary's, regenerated with an added f projector that was set by agreement with VASP.", "The gap in r²SCAN is usually too narrow, but the 4f levels that are left out, above all Pr's and Tb's, can really lie inside a wide gap, and make the real one narrower still."], "caution": "Some of these results are doubtful; see the notes after them.", "structure": {"cell": {"a": 13.141, "b": 13.466, "c": 5.846}, "sites": [["K", "4c", 0.1273, 0.25, 0.0815], ["K", "8d", 0.1379, 0.0151, 0.4135], ["Er", "4c", 0.4596, 0.25, 0.9135], ["H", "8d", 0.0713, 0.0619, 0.8859], ["Si", "4c", 0.2474, 0.25, 0.5853], ["Si", "8d", 0.0986, 0.6035, 0.9126], ["O", "4c", 0.1261, 0.25, 0.5756], ["O", "4c", 0.2962, 0.25, 0.8351], ["O", "8d", 0.0313, 0.6307, 0.1354], ["O", "8d", 0.0429, 0.6305, 0.6765], ["O", "8d", 0.1305, 0.0166, 0.9133], ["O", "8d", 0.2128, 0.6532, 0.9336]], "relaxed_in": "r²SCAN", "starting_structure": "a calculated one from the Materials Project"}, "values": {"host_band_gap_eV": 6.53, "stable_charges": [0, -1], "further_charges_may_be_stable": true, "transition_levels": [{"charges": "0/-1", "above_valence_band_eV": 1.73, "below_conduction_band_eV": 4.81, "kind": "hole localised at the defect"}], "formation_energy_with_fermi_level_at_valence_band_top_eV": {"0": 1.55, "-1": 3.27}, "formation_energy_with_fermi_level_in_mid_gap_eV": 0.01, "growth_for_these_energies": {"favours_the_defect": "most", "chemical_potentials_from_elements_at_0_K_eV": {"K": -2.98}, "in_equilibrium_with": ["O₂ gas at 1000 K and 1 bar", "solid H₂O from the Materials Project", "solid Er₂Si₂O₇ from the Materials Project", "solid KHSi₂O₅ from the Materials Project"]}, "opposite_growth": {"chemical_potentials_from_elements_at_0_K_eV": {"K": -1.93}, "in_equilibrium_with": ["H₂ gas at 1000 K and 1 bar", "solid K₃ErSi₂O₇ from the Materials Project", "solid KHSiO₃ from the Materials Project"], "adds_to_formation_energy_eV": 1.05}, "unpaired_electrons": {"0": 1, "-1": 0}, "capture_of_a_carrier": {"charge_before": 0, "captures": "electron", "zero_phonon_line_eV": 4.81, "relaxation_energy_eV": 1.57, "mean_phonon_energy_meV": 81, "huang_rhys_factor": null, "classical_barrier_to_nonradiative_capture_eV": 1.67, "emission_peak_if_radiative_eV": 3.24, "emission_width_at_300_K_eV": 0.87}}, "ground_state": {"method": "r²SCAN", "program": "our DFT code", "energy_above_hull_meV_per_atom": 0, "magnetic_order_without_4f_moments": "none"}, "notes_on_the_results": {"notes": ["Charges from +1 to −1 were calculated, in a supercell of 152 atoms whose images lie 11.7 Å apart. There, at one mean-value k-point, away from Γ, VASP relaxed six defect structures with PBEsol, and then, with r²SCAN, the best at each charge that the defect held. A relaxation stops, often at its first step in the second functional, once it is predicted to gain under 4 meV more in the first or 8 meV in the second, and that gain is counted. One that runs out of steps may have up to 50 meV left. The size correction (after Kumagai and Oba) uses a static permittivity of 6.5 to 12.2 by axis. Of two sites it is on the one that is lowest at a charge of −1, by 0.16 eV in PBEsol. Its other charges were started only there, and on another site its levels may differ.", "At the level (0/−1) the hole is localised on a single O (one with 1 Er, 2 K and 1 Si neighbours). Its energy is taken from the orbital that it empties, in the distorted cell with that orbital filled, since r²SCAN would spread it out, and moves with the valence-band top from r²SCAN to HSE06. It isn't known whether the defect can turn positive, since no starting structure put a second hole into the first one's distortion.", "At a charge of −1, its 7 nearest O (at first 2.71 to 3.07 Å away) move about 0.1 Å outwards, and its 2 nearest H (at first 2.96 to 3.27 Å away) move by under 0.05 Å on average. At a charge of 0 the defect has the localised hole. 73% of its orbital is on one O, with 18% on another O nearby. The first O's bond to Si, of 1.60 Å, lengthens by 0.06 Å, its bond to Er, of 2.20 Å, lengthens by 0.24 Å, and its 2 bonds to K, of 2.74 to 2.95 Å, lengthen by 0.27 Å. The O moves 0.18 Å relative to those neighbours.", "At a charge of 0 the defect can capture an electron from the conduction-band bottom, which frees 4.81 eV. The atoms then move, by 4.4 amu^½ Å in mass-weighted distance, and give 1.57 eV to phonons, so the emission peaks at 3.24 eV. Of that relaxation, 0.41 eV is the correction for the cell's size, mostly for the ions' polarisation beyond it. The motion and its forces are only those within the cell. By the forces that set off that motion, the phonons' mean energy is 81 meV, and so the Huang–Rhys factor is 19. That makes the band 0.84 eV wide at half its height in the cold, and 0.87 eV at 300 K. The two states' parabolas cross 1.7 eV up, which is the classical barrier to capture without light. Any error in HSE06's gap passes into these energies. Stiff modes rule the phonons' mean energy, and far softer ones the atoms' motion, so that Huang–Rhys factor can't be trusted. In our tests in GaN, this method's emission peaks were 0.15 to 0.9 eV too low.", "By this method a hole also traps itself in the perfect crystal, by 1.16 eV, so no more than the rest of its depth binds it to the defect.", "H₂ and O₂ are taken as no richer than at 1000 K and 1 bar, and all else is at 0 K. With the Fermi level less than 3.26 eV below the conduction-band bottom its energy is below zero, so it would form until it had pushed the Fermi level back.", "HSE06 often makes so wide a gap too narrow, by a few tenths of an eV or, in the widest, by over 2 eV, so levels may lie further from one edge or both than is given, and one just inside the true gap may be missed. The edges' error also passes into the formation energies of charged states, and of those with a shallow or localised carrier."]}, "run_times": {"this_property": ["Our DFT code, r²SCAN single point (76 atoms, 8 k-points): 34 s on 4 vCPUs (AMD EPYC).", "Our DFT code, HSE06 single point (76 atoms, 6 k-points): 3.7 min on 32 vCPUs (AMD EPYC).", "Our DFT code, r²SCAN single point with band energies (76 atoms, 45 k-points, bands at 4 k-points): 25 s on 16 vCPUs (AMD EPYC).", "Our DFT code, r²SCAN DFPT Γ-point phonons, permittivity and Born charges with their ground state (76 atoms, 8 k-points): 67 min on 16 vCPUs (AMD EPYC).", "pydefect, finite-size charge corrections, 15 runs: 2 to 5 s each on 4 vCPUs, summing to 45 s.", "Its runs, timed or not, include those on the perfect crystal, and any on an element, but not those behind its hull of competing phases."]}}